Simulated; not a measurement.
{"formula": "MgPt3O6", "space_group": "Cmmm", "property": "point defect", "of": {"defect": "Pt vacancy", "site": ["Pt", "2b", 0.5, 0, 0]}, "method": {"name": "r²SCAN supercell at one k-point, searched from several starting structures in PBEsol, corrected for its size, and set against HSE06's band edges", "program": "VASP 6.6.1, with our DFT code for the band edges and the permittivity, and pydefect 0.10.1 for the correction", "known_error": "This sort of defect wasn't checked systematically, but donors' levels deeper than 0.1 eV were 0.4 eV from measured ones on average, and anion vacancies' 0.6 eV; formation energies were 0.5 eV off for Schottky and Frenkel pairs, nearly all in halides, and a like calculation of neutral oxygen vacancies was 0.8 eV off."}, "notes": ["This method can miss carriers that trap themselves on low-spin Co in its oxides, so it may miss one on Pt here, and a shallow level may in truth be deep.", "Two or more of the vacancy's holes can bond the anions around it in many ways, and the search began from few of those. In our tests on cations' vacancies a wider one lowered some states by over 1 eV, and changed the stable charges of 25 of 38, mostly by adding a positive one low in the gap. So at the charges that hold that many holes the energy may be too high, and a stable charge or a level may be missing or wrong."], "caution": "Some of these results are doubtful; see the notes after them.", "structure": {"cell": {"a": 7.094, "b": 9.909, "c": 3.187}, "sites": [["Mg", "2a", 0, 0, 0], ["Pt", "2b", 0.5, 0, 0], ["Pt", "4f", 0.25, 0.25, 0.5], ["O", "4j", 0, 0.1482, 0.5], ["O", "8p", 0.2129, 0.3727, 0]], "relaxed_in": "r²SCAN", "starting_structure": "a calculated one from the Materials Project"}, "values": {"host_band_gap_eV": 1.33, "stable_charges": [0, -1, -2], "further_charges_may_be_stable": true, "transition_levels": [{"charges": "0/-1", "above_valence_band_eV": 0.06, "below_conduction_band_eV": 1.28, "kind": "shallow acceptor"}, {"charges": "-1/-2", "above_valence_band_eV": 0.23, "below_conduction_band_eV": 1.1, "kind": "shallow acceptor"}], "formation_energy_with_fermi_level_at_valence_band_top_eV": {"0": 2.42, "-1": 2.47, "-2": 2.7}, "formation_energy_with_fermi_level_in_mid_gap_eV": 1.37, "growth_for_these_energies": {"chemical_potentials_from_elements_at_0_K_eV": {"Pt": 0.0}, "in_equilibrium_with": ["elemental Pt", "solid Mg₆PtO₈ from our own calculations"]}}, "ground_state": {"method": "r²SCAN", "program": "our DFT code", "energy_above_hull_meV_per_atom": 0, "magnetic_order": "none"}, "notes_on_the_results": {"notes": ["Charges from +2 to −2 were calculated, in a supercell of 80 atoms whose images lie 9.5 Å apart. There, at one k-point, VASP relaxed 16 defect structures with PBEsol, and then, with r²SCAN, the best at each charge that the defect held. A relaxation stops, often at its first step in the second functional, once it is predicted to gain under 4 meV more in the first or 8 meV in the second, and that gain is counted. One that runs out of steps may have up to 50 meV left. The size correction (after Kumagai and Oba) uses a static permittivity of 12.2 to 18.6 by axis. Of two sites it is on the one that is lowest at a charge of 0, by 1.76 eV in PBEsol. Its other charges were started only there, and on another site its levels may differ.", "Aligned by the mean electrostatic potential, HSE06's valence-band top lies 0.43 eV below r²SCAN's, and its conduction-band bottom 0.41 eV above r²SCAN's, whose gap is 0.49 eV with the supercell's settings. These values leave out spin–orbit coupling, which narrows the ground state's gap by 0.04 eV. Unless it is said below, a deep level stays put while those edges move, so its depth changes by that edge's shift.", "The level (0/−1) is shallow: no deeper state of its hole was found by a search that began in PBEsol, and a hydrogen-like model with a calculated band mass of 0.82 free-electron masses binds it by roughly 0.057 eV. The level (−1/−2) is shallow: no deeper state of its hole was found by a search that began in PBEsol, and a hydrogen-like model with a calculated band mass of 0.82 free-electron masses binds it by roughly 0.23 eV.", "At a charge of −2, its 4 nearest O (at first 1.97 Å away) move about 0.05 Å inwards.", "By these energies the crystal can't form from O₂ at 1000 K and 1 bar (−1.10 eV for O), so the growth that needs the least of that gas is taken, whether or not it is the best.", "The remaining notes are on the crystal's structure and ground state.", "In our tests on compounds of Rh, Ir, Pd, Pt or Au with oxygen or a halogen, so narrow a gap in r²SCAN was typically 45 to 65% narrower than HSE06's, which may itself be too wide."]}, "run_times": {"this_property": ["Our DFT code, r²SCAN single point (10 atoms, 105 k-points): 5 s on 4 vCPUs (Intel Xeon).", "Our DFT code, HSE06 single point with band energies (10 atoms, 150 k-points, bands at 5 k-points): 49 s on 16 vCPUs (Intel Xeon).", "Our DFT code, r²SCAN single point with band energies (10 atoms, 150 k-points, bands at 4 k-points): 10 s on 4 vCPUs (Intel Xeon).", "Our DFT code, r²SCAN DFPT Γ-point phonons, permittivity and Born charges with their ground state (10 atoms, 336 k-points, 1,344-point k-mesh for the field's response in a reduced basis): 13 min on 16 vCPUs (Intel Xeon).", "pydefect, finite-size charge corrections, 13 runs: 2 to 3 s each on 4 vCPUs (AMD EPYC), summing to 34 s.", "Its runs, timed or not, include those on the perfect crystal, and any on an element, but not those behind its hull of competing phases."]}}